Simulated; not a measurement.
{"formula": "CuInS2", "space_group": "I-42d", "property": "sound speeds, the Debye temperature, and rough estimates of the thermal conductivity", "method": {"name": "Christoffel's equation for sound, starting from the crystal as relaxed in r²SCAN+D3", "program": "dft", "run_in": "r²SCAN+D3", "by_quantity": ["Debye temperature, longitudinal speed of sound, transverse speed of sound: r²SCAN+D3, from the elastic constants"], "in_general": "The elastic constants, from strained cells in the ground state's own method, give the speeds and the Debye temperature. Cahill's model gives the conductivity of a glass, and Slack's formula a rough one for the crystal, with no scattering calculated and the anharmonicity guessed from Poisson's ratio. In our test on 51 measured crystals, with r²SCAN's elastic constants, Slack's was typically off by a factor of 2.6, either way. The ground state's own program gives the stresses. Our own scripts fit the elastic constants to them, and apply the published formulas."}, "structure": {"cell": {"a": 5.491, "c": 11.078}, "sites": [["Cu", "4a", 0, 0, 0], ["In", "4b", 0, 0, 0.5], ["S", "8d", 0.221, 0.25, 0.125]], "relaxed_in": "r²SCAN+D3", "starting_structure": "a measured one from the Crystallography Open Database"}, "values": {"longitudinal_sound_speed_of_a_polycrystal_in_km/s": 4.84, "shear_sound_speed_of_a_polycrystal_in_km/s": 2.36, "Debye_mean_of_the_sound_speeds_in_km/s": 2.62, "highest_sound_speed_in_any_direction_in_km/s": 5.17, "lowest_sound_speed_in_any_direction_in_km/s": 1.8, "acoustic_impedance_of_a_polycrystal_in_MRayl": 23.3, "Debye_temperature_from_the_elastic_constants_in_K": 283, "least_lattice_thermal_conductivity_at_300_K_by_Cahill's_model_in_W/(m_K)": 0.65, "lattice_thermal_conductivity_at_300_K_by_Slack's_formula_in_W/(m_K)": 2.2}, "notes_on_the_results": {"notes": ["Sound, from the elastic constants by the DFT code's r²SCAN+D3: in a polycrystal 4.84 km/s lengthwise and 2.36 in shear, from a bulk modulus of 77.0 GPa, a shear modulus of 26.9 GPa and a density of 4.82 g/cm³. Its acoustic impedance is 23.3 MRayl.", "The three waves' speeds in km/s are 4.49, 2.87 and 2.78 along a; 4.53, 2.87 and 2.87 along c. Over all directions they range from 1.80 to 5.17.", "Debye temperature: 283 K, from a mean speed of 2.62 km/s, which is over the single crystal's directions and weights the slowest waves most.", "Cahill's model gives 0.65 W/(m K) at 300 K for the conductivity that its lattice would have as a glass, which is roughly the least that it could have.", "Slack's formula gives 2.2 W/(m K) at 300 K, for 8 atoms in the primitive cell and a Grüneisen parameter of 2.08, which is only guessed from Poisson's ratio, 0.34. No scattering of phonons was calculated."]}, "run_times": {"this_calculation": ["r²SCAN+D3 relaxation in a fixed cell for the elastic constants, 4 runs (8 atoms, 13×13×13 k-mesh): from 74 s to 4.2 min (both of those: 5 steps) on 16 vCPUs, summing to 8.7 min."]}}